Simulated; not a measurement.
{"formula": "MgAg2Au", "space_group": "P4/mmm", "property": "relaxed structure and formation energy", "method": {"name": "r²SCAN", "program": "dft", "known_error": "On alloys and other crystals with few anions or none in our tests, it missed measured formation enthalpies by 0.05 eV per atom and volumes by 1.5% on average. Its competing phases and elements may have used any of our builds. Put on one zero, their energies agreed within 0.13 meV per atom in nine of ten, but about one magnetic run in fifty ended in another state."}, "notes": ["A learned potential took the relaxation's first steps, and DFT finished it. No distortion of lower symmetry was looked for, except any that an order of spins or orbitals brings, so the crystal may be unstable against one.", "The values with spin–orbit coupling rest on a further run, with no atom moved. All the others leave it out.", "The hull is built from a list of measured and predicted phases of these elements, in the same method. Most of those were relaxed by a learned potential and then loosely by DFT, which in a few left the potential's cell as it was.", "In our tests the cohesive energies of 22 transition metals missed by 0.4 eV per atom on average, and a compound carries its elements' errors in proportion.", "The states at the Fermi level are averaged over about 0.1 eV.", "The formation energy is relative to hcp Mg, fcc Ag and fcc Au."], "structure": {"cell": {"a": 4.041, "c": 4.255}, "sites": [["Mg", "1a", 0, 0, 0], ["Ag", "2e", 0, 0.5, 0.5], ["Au", "1c", 0.5, 0.5, 0]], "relaxed_in": "r²SCAN", "before_relaxation": {"source": "a calculated one from the Alexandria database", "space_group": "Pmmm", "cell": {"a": 4.003, "b": 4.128, "c": 4.341}, "sites": [["Mg", "1a", 0, 0, 0], ["Ag", "1d", 0.5, 0, 0.5], ["Ag", "1g", 0, 0.5, 0.5], ["Au", "1f", 0.5, 0.5, 0]]}}, "values": {"formation_energy_eV_per_atom": -0.258, "energy_above_hull_meV_per_atom": 47, "cohesive_energy_eV_per_atom": 2.98, "band_gap_eV": 0.0, "states_at_fermi_level_per_eV_per_atom": 0.27, "unenhanced_sommerfeld_coefficient_mJ_per_K2_per_mol_of_atoms": 0.64, "density_g_per_cm3": 10.45, "volume_Å3_per_atom": 17.37, "magnetic_order": "none", "formation_energy_with_spin_orbit_eV_per_atom": -0.261, "band_gap_with_spin_orbit_eV": 0.0, "states_at_fermi_level_with_spin_orbit_per_eV_per_atom": 0.28, "dimensions_of_bonding": 3, "is_polar": false, "nearest_neighbours_Å": {"Ag–Ag": 2.86, "Mg–Au": 2.86}, "neighbours": {"Mg": "4 Au at 2.86 Å and 8 Ag at 2.93 Å [cuboctahedron]", "Ag": "4 Ag at 2.86 Å, 4 Mg at 2.93 Å and 4 Au at 2.93 Å [cuboctahedron]", "Au": "4 Mg at 2.86 Å and 8 Ag at 2.93 Å [cuboctahedron]"}, "lowest_mixture_of_other_formulas": [{"formula": "MgAu", "space_group": "Pm-3m", "share_of_atoms": 0.5, "formation_energy_eV_per_atom": -0.61, "structure_is_from": "the Materials Project"}, {"formula": "Ag", "share_of_atoms": 0.5}], "energy_above_that_mixture_meV_per_atom": 47}, "notes_on_the_results": {"notes": ["The crystal's relaxation began in space group Pmmm with 4 atoms in the primitive cell, and ended within 0.03 Å of the higher symmetry of space group P4/mmm.", "Another structure of this formula, one from OQMD in space group I4/mmm, lies 6 meV per atom below the crystal. That structure has a formation energy of −0.264 eV per atom and 17.4 Å³ per atom, and is listed with 4 atoms in its primitive cell. On its own mesh of k-points, that structure's gap is zero in r²SCAN.", "No lower state came from starting with parallel spins."]}, "run_times": {"relaxation_and_ground_state": ["The learned potential PET-MAD, first guess at the structure, which DFT may not use (4 atoms): 12 s on 4 vCPUs (Intel Xeon).", "r²SCAN single point, 4 runs (4 atoms): from 3 s (432 k-points, light settings) to 5 s (432 k-points, spin-polarised, light settings) on 4 vCPUs (AMD EPYC), summing to 16 s.", "r²SCAN relaxation (4 atoms, 560 k-points, 6 steps): 8 s on 4 vCPUs (AMD EPYC).", "r²SCAN relaxation (4 atoms, 3,042 k-points, 7 steps): 20 s on 16 vCPUs (Intel Xeon).", "r²SCAN single point with band energies (4 atoms, 588 k-points, bands at 283 k-points): 6 s on 4 vCPUs (AMD EPYC).", "r²SCAN single point with density of states (4 atoms, 2,000 k-points): 9 s on 4 vCPUs (AMD EPYC).", "r²SCAN+SOC single point with density of states (4 atoms, 2,000 k-points): 18 s on 16 vCPUs (Intel Xeon).", "Together these used 14 vCPU-minutes."]}}